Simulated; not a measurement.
{"formula": "V4AlC2Sb", "space_group": "P-6m2", "property": "Mössbauer parameters", "of": {"nucleus": "121Sb"}, "method": {"name": "r²SCAN", "program": "dft", "known_error": "In our tests its isomer shifts missed 16 measured ones by 0.5 mm/s on average, and its quadrupole couplings missed 83 measured ones of various elements, three of them Sb's, by 10% in the median."}, "notes": ["The parameters are for atoms at rest. Velocities are for the γ ray of 37.13 keV. The coupling is eQVzz, for the ground level's tabulated quadrupole moment Q of −543 mb (Stone, IAEA, INDC(NDS)-0833, 2021).", "The hyperfine field rests on the calculated magnetic order, leaves out its orbital and dipolar parts, and isn't given as a value. At Sb in Pd₂MnSb it was 15% too large (Phys. Rev. C 13, OSTI 7362589).", "The isomer shift is against InSb, from the density at the nucleus by a straight line that is fitted to the measured shifts of 16 sites. In our tests that line put InSb itself at +0.47 mm/s, and not at zero. How well it ranks similar crystals hasn't been tested.", "Spin–orbit coupling is left out, which can move the gradients at and beside Sb. In our tests it moved some heavy elements' by next to nothing, and Bi's in Bi₂Se₃ by over half.", "The gradients are those of the magnetic state, whose order, uneven filling of the orbitals or slight distortion can give a site a gradient or an asymmetry that the structure's symmetry forbids."], "caution": "The crystal's structure or ground state is in some doubt; see the notes after the results.", "values": {"sites": {"Sb": {"isomer_shift_mm_per_s": 0.15, "quadrupole_coupling_mm_per_s": 10.7, "Vzz_1e21_V_per_m2": -24.4, "asymmetry": 0.03, "Vzz_axis": "along c", "contact_hyperfine_field_T": null}}}, "structure": {"cell": {"a": 3.035, "c": 12.778}, "sites": [["V", "2g", 0, 0, 0.3293], ["V", "2h", "1/3", "2/3", 0.1654], ["Al", "1a", 0, 0, 0], ["C", "2i", "2/3", "1/3", 0.2472], ["Sb", "1d", "1/3", "2/3", 0.5]], "relaxed_in": "r²SCAN", "starting_structure": "a calculated one from the Open Quantum Materials Database"}, "ground_state": {"method": "r²SCAN", "program": "dft", "energy_above_hull_meV_per_atom": 129, "magnetic_order": "antiferromagnetic", "kind_of_order_is_decided_in_this_method": false}, "notes_on_the_results": {"notes": ["At Sb the calculation gives a contact hyperfine field of size 2.9 T.", "By Löwdin's projections, Sb's valence shell holds 1.61 s and 3.50 p electrons, of which the p orbital along the axis of Vzz holds 1.36 electrons, and the two across it 1.07 each on average. These counts move charge from anions to cations, so they compare only between sites with like neighbours, and to about 0.03 electron. In our tests such counts followed large changes of a gradient, but not always those of about 10%. In a few test crystals an s electron was worth about −19 mm/s of shift, and a p electron +1.", "The remaining notes are on the crystal's structure and ground state.", "The magnetic order is undecided, since the lowest states are too close to rank with confidence. DFT often gives a metal weak moments that the real one lacks, so this one's may not be real."]}, "run_times": {"this_property": ["r²SCAN single point with electric field gradients, 2 runs (16 atoms, spin-polarised): 29 s (432 k-points) and 55 s (952 k-points) on 16 vCPUs (AMD EPYC).", "r²SCAN single point (16 atoms, 512 k-points, spin-polarised): 48 s on 16 vCPUs (AMD EPYC).", "Together these used 35 vCPU-minutes."]}}